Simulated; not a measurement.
{"formula": "La3SbO7", "space_group": "Cmcm", "property": "refractive index and optical absorption", "method": {"name": "r²SCAN by independent particles, moved to HSE06's gap, without excitons, local fields, phonons or spin–orbit coupling", "program": "dft", "known_error": "In our tests on 54 crystals with direct gaps over 1.2 eV, it missed the refractive index measured below the gap by 3% on average, while Abbe numbers were about a quarter too high, and absorption near the edge was often only half the measured."}, "notes": ["If p, d or f levels of Sb form a band edge, spin–orbit coupling mixes them, which can brighten a weak or forbidden transition, though not one that parity forbids, and can shrink the spread between polarisations. r²SCAN misplaces the f levels of La, so the transitions from or to them are unreliable.", "The remaining notes are on the crystal's structure and ground state.", "A crystal with this formula and space group has been made, but this one began from another, predicted structure, and needn't have the same arrangement of atoms.", "The gap in r²SCAN is typically 20 to 30% too narrow, by our tests."], "caution": "The crystal's structure or ground state is in some doubt; see the notes after the results.", "values": {"refractive_index_at_long_wavelengths": 1.97, "electronic_permittivity": 3.88, "refractive_index_at_589_nm": 2.0, "refractive_index_at_589_nm_by_polarisation": {"along a": 1.99, "along b": 2.01, "along c": 2.01}, "birefringence_at_long_wavelengths": 0.016, "birefringence_at_589_nm": 0.018, "abbe_number": 40, "onset_of_direct_absorption_at_1_per_μm_eV": 5.13, "onset_above_band_gap_eV": 0.6, "onset_of_direct_absorption_at_10_per_μm_eV": 5.57, "direct_absorption_at_589_nm_per_μm": 0, "efficiency_of_an_ideal_solar_cell_0.5_μm_thick_by_direct_absorption_percent": 0.0}, "structure": {"cell": {"a": 7.762, "b": 11.089, "c": 7.835}, "sites": [["La", "4a", 0, 0, 0], ["La", "8g", 0.2357, 0.2648, 0.25], ["Sb", "4b", 0, 0.5, 0], ["O", "4c", 0, 0.1335, 0.25], ["O", "4c", 0, 0.4447, 0.25], ["O", "4c", 0, 0.8717, 0.25], ["O", "16h", 0.1873, 0.3791, 0.5266]], "relaxed_in": "r²SCAN", "starting_structure": "a calculated one from the Alexandria database"}, "ground_state": {"method": "r²SCAN", "program": "dft", "energy_above_hull_meV_per_atom": 5, "magnetic_order": "none"}, "notes_on_the_results": {"notes": ["Every transition is moved up by 0.98 eV, which makes the least direct gap 4.77 eV, as in HSE06. The band gap in HSE06 is 4.53 eV, and without phonons nothing is absorbed between the two.", "The transition across r²SCAN's least direct gap, at Γ, is forbidden or nearly so: its Kane energy 2|p|²/m is under 0.01 eV. The first transition at that point whose mean Kane energy is 1 eV or more lies 0.57 eV higher.", "Direct absorption that is under 1 per μm, but can still matter in a thick piece, begins at the least direct gap of 4.77 eV.", "Some polarisation reaches 1 per μm at 5.10 eV, and at 5.25 eV all of them do, a spread of 0.15 eV. By axis, it is first reached at 5.25 eV along a, 5.24 eV along b and 5.10 eV along c.", "Up to 12 eV, the mean ε₂, smoothed by 0.1 eV, has peaks of 5.8 at 9.5 eV and 5.2 at 10.5 eV.", "The onsets share the error of HSE06's gap. In our tests on crystals other than halides to which it gave 4 to 6 eV, HSE06 missed 14 measured band gaps by 0.4 eV on average, nearly always too narrow, and 28 edges of absorption by as much, either way.", "The remaining notes are on the crystal's structure and ground state.", "The crystal lies 5 meV per atom above another structure of this formula, one from the Materials Project in space group Cmcm too but with its atoms arranged differently."]}, "run_times": {"this_property": ["HSE06 single point with band energies (22 atoms, 3×3×3 k-mesh, bands at 6 k-points): 26 s on 16 vCPUs (AMD EPYC).", "r²SCAN single point with independent-particle optics (22 atoms, 48 k-points, 233 bands, k·p interpolation between the k-points): 2.7 min on 4 vCPUs (AMD EPYC).", "r²SCAN single point with independent-particle optics (22 atoms, 48 k-points, 1 k-point for the optics, 112 empty bands): 36 s on 4 vCPUs (AMD EPYC).", "Together these used 20 vCPU-minutes."]}}